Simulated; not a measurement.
{"formula": "Pr2NiZrO6", "space_group": "P2_1/c", "property": "altermagnetism and spin splitting", "method": {"name": "r²SCAN+U (U = 2.4 eV on Ni)", "program": "our DFT code", "known_error": "Its classing of a given order agreed with a second analysis for all 137 antiferromagnets in our tests, so it is as sure as the calculated order and structure."}, "notes": ["The class leaves out the moments of the 4f electrons that are held in the core, and so holds only while those have no order of their own.", "The remaining notes are on the crystal's structure and ground state.", "Pr is calculated as trivalent, with its 4f electrons held in the core, so their moment and levels are left out. Its PAW file is pslibrary's, regenerated with an added f projector that was set by agreement with VASP.", "Pr's filled 4f level can really lie above the anions' bands, and narrow the gap greatly.", "In our tests on oxides of divalent Mn or Ni, the gap in r²SCAN with a U was mostly too narrow, by up to 1.8 eV.", "r²SCAN+U can choose the wrong magnetic order, or give one to a crystal that really has none."], "structure": {"cell": {"a": 5.595, "b": 5.804, "c": 9.717, "beta": 124.47}, "sites": [["Pr", "4e", 0.2329, 0.056, 0.7486], ["Ni", "2a", 0, 0, 0], ["Zr", "2d", 0.5, 0, 0.5], ["O", "4e", 0.1492, 0.2005, 0.4481], ["O", "4e", 0.2453, 0.7047, 0.4453], ["O", "4e", 0.3517, 0.0341, 0.2498]], "relaxed_in": "r²SCAN+U (U = 2.4 eV on Ni)", "starting_structure": "a calculated one from the Open Quantum Materials Database"}, "values": {"is_altermagnet_without_4f_moments": false, "largest_spin_moment_within_a_sphere_without_4f_moments_μB": 1.71, "best_other_order_less_best_altermagnet_meV_per_magnetic_atom": -3.2}, "ground_state": {"method": "r²SCAN+U", "program": "our DFT code", "energy_above_hull_meV_per_atom": 8, "magnetic_order_without_4f_moments": "antiferromagnetic"}, "notes_on_the_results": {"notes": ["In the calculated order, spins are opposed in all of the Ni–Ni pairs at 5.60 Å and in all at 5.66 Å. The real crystal's pattern can be another.", "It isn't an altermagnet, since a translation takes one spin's atoms to the other's, which makes the two spins' bands the same at every k-point. Of the orders that were searched, the best altermagnet lies 3.2 meV per Ni higher. That compares the best order of each sort on the structure and k-points of the search's rougher runs, and so leaves out what each gains by relaxing."]}}